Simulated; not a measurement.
{"formula": "CsHoS2", "space_group": "R-3m", "property": "infrared spectrum", "method": {"name": "r²SCAN+rVV10, from the harmonic vibrations at Γ and the Born charges, with the response to a field in r²SCAN", "program": "our DFT code", "known_error": "In our tests of r²SCAN on 200 measured infrared and Raman lines of 41 crystals, half of the frequencies were within 1.6% and nine in ten within 7%, soft ones worst, but no intensity was compared with a measurement; none of those tests used our PAW files with 4f in the core."}, "notes": ["By symmetry, the optical modes are A1g + Eg, seen in Raman spectra alone; and 2A2u + 2Eu, seen in infrared spectra alone.", "Only a few kinds of bond are examined in naming a mode's motion, so it may also stretch others.", "The lines are at their harmonic, transverse frequencies. Stability away from Γ wasn't calculated. Intensities are areas, averaged over directions and for a mole of the formula as it's written. A relative one has the largest as 100, and is null where symmetry forbids the line. Brackets give the direction of the field that is absorbed. Only the main shares of the kinetic energy are given.", "The remaining notes are on the crystal's structure and ground state.", "Ho is calculated as trivalent, with its 4f electrons held in the core, so their moment and levels are left out. Its PAW file is pslibrary's, regenerated with an added f projector that was set by agreement with VASP.", "The gap in r²SCAN+rVV10 is usually too narrow, but the 4f levels that are left out, above all Pr's and Tb's, can really lie inside a wide gap, and make the real one narrower still."], "values": {"infrared_active_lines": 4, "strongest_line_cm-1": 175, "its_intensity_km_per_mol": 1094, "total_intensity_km_per_mol": 1426, "highest_polar_longitudinal_frequency_cm-1": 295, "lines": [{"frequency_cm-1": 59, "symmetry": "Eu (⊥ c)", "relative_intensity": 0, "raman_active": false, "kinetic_energy": "Cs 62%, Ho 33%"}, {"frequency_cm-1": 108, "symmetry": "A2u (∥ c)", "relative_intensity": 5, "raman_active": false, "kinetic_energy": "Cs 63%, Ho 25%"}, {"frequency_cm-1": 175, "symmetry": "Eu (⊥ c)", "relative_intensity": 100, "raman_active": false, "kinetic_energy": "S 78%, Ho 21%", "motion": "stretches Ho–S"}, {"frequency_cm-1": 217, "symmetry": "Eg", "relative_intensity": null, "raman_active": true, "kinetic_energy": "S 100%", "motion": "stretches Ho–S"}, {"frequency_cm-1": 238, "symmetry": "A2u (∥ c)", "relative_intensity": 25, "raman_active": false, "kinetic_energy": "S 71%, Ho 29%", "motion": "stretches Ho–S"}, {"frequency_cm-1": 283, "symmetry": "A1g", "relative_intensity": null, "raman_active": true, "kinetic_energy": "S 100%"}]}, "structure": {"cell": {"a": 4.032, "c": 24.042}, "sites": [["Cs", "3a", 0, 0, 0], ["Ho", "3b", 0, 0, 0.5], ["S", "6c", 0, 0, 0.2274]], "relaxed_in": "r²SCAN+rVV10", "starting_structure": "a calculated one from the Materials Project"}, "ground_state": {"method": "r²SCAN+rVV10", "program": "our DFT code", "energy_above_hull_meV_per_atom": 0, "magnetic_order_without_4f_moments": "none"}, "notes_on_the_results": {"notes": ["The Born charges, as means over directions and each element's atoms, are 1.45 for Cs, 3.51 for Ho and −2.48 for S. A line's dipole needn't follow from the mean Born charges, since their principal values run from 1.10 to 2.16 for Cs and from 2.06 to 4.24 for Ho."]}, "run_times": {"this_property": ["Our DFT code, r²SCAN+rVV10 finite-difference Γ-point phonons with their ground state (4 atoms, 100 k-points): 2.8 min on 4 vCPUs (AMD EPYC).", "Our DFT code, r²SCAN DFPT permittivity and Born charges with their ground state (4 atoms, 100 k-points, 240-point k-mesh for the field's response in a reduced basis, 1,400-point k-mesh for the sum of the electric susceptibility): 1.8 min on 4 vCPUs (AMD EPYC).", "Together these used 18 vCPU-minutes."]}}